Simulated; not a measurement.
{"formula": "MnGaB", "space_group": "Cmmm", "property": "orbital make-up of the electronic states", "method": {"name": "r²SCAN, with Löwdin's projections of the states", "program": "our DFT code", "known_error": "In our tests on 61 crystals, our DFT code and VASP agreed within 0.05 eV on a centre and 1 point on a share nine times in ten, but another choice of orbitals often changes a share by 10 to 60% of itself, and typically moves a centre by 0.1 eV, or by 0.3 for an early metal's d and 0.7 for a metal's p."}, "notes": ["Our DFT code projects the states on free atoms' orbitals, made orthogonal by Löwdin's method, and our own script averages over energy, so counts and shares are approximate.", "A shell's centre is the mean energy of the middle 80% of its filled states, over all its element's atoms, and its marks are the means around their 10% and 90% points. Its count includes its share of the bonds, so a formally empty shell has one too.", "Energies are from the Fermi level, and states are counted down to −12 eV, or −17 for Ga 4s, Ga 4p and B 2p. A shell may have gaps between its marks, so its centre is a mean and needn't be a level. Weight in a distant band can pull a mark far out, and the centre too.", "Densities of states are of both spins, and are converged to about 5%, except beside narrow peaks and in dips. Those at the Fermi level are averaged over about 0.1 eV, so beside a steep edge they take in its tail.", "The rest of the states lies in shells that aren't named, such as most elements' outer s, or in no orbital, as between the atoms. Most metals' empty p shells aren't projected on, so their neighbours' counts and shares take in part of that weight.", "The remaining notes are on the crystal's structure and ground state.", "r²SCAN can give a metal moments that are too large, or that the real one lacks, and can choose the wrong order."], "caution": "The crystal's structure or ground state is in some doubt; see the notes after the results.", "structure": {"cell": {"a": 2.922, "b": 16.397, "c": 2.922}, "sites": [["Mn", "4i", 0, 0.1788, 0], ["Ga", "4j", 0, 0.4239, 0.5], ["B", "4j", 0, 0.2781, 0.5]], "relaxed_in": "r²SCAN", "starting_structure": "a calculated one from the Alexandria database"}, "values": {"filled_shells": {"Mn 3d": {"electrons_per_atom": 5.8, "centre_eV": -2.66, "lower_mark_eV": -5.7, "upper_mark_eV": -0.8}, "Ga 4s": {"electrons_per_atom": 1.1, "centre_eV": -6.58, "lower_mark_eV": -9.8, "upper_mark_eV": -1.9}, "Ga 4p": {"electrons_per_atom": 2.1, "centre_eV": -3.63, "lower_mark_eV": -8.6, "upper_mark_eV": -0.8}, "B 2p": {"electrons_per_atom": 2.7, "centre_eV": -5.61, "lower_mark_eV": -10.2, "upper_mark_eV": -1.9}}, "states_at_the_fermi_level_per_eV_per_atom": 0.27, "mean_states_per_eV_per_atom_in_ranges_from_the_fermi_level": {"−1.5 to 0 eV": 0.52, "−0.3 to 0 eV": 0.29, "0 to 0.3 eV": 0.3, "0 to 1.5 eV": 0.35}, "shares_at_the_fermi_level_percent": {"Mn 3d": 61, "Ga 4p": 19, "B 2p": 14, "Ga 4s": 2, "the rest": 4}, "states_at_the_fermi_level_per_eV_per_atom_of_its_element": {"Mn 3d": 0.49, "Ga 4s": 0.016, "Ga 4p": 0.15, "B 2p": 0.11}}, "ground_state": {"method": "r²SCAN", "program": "our DFT code", "energy_above_hull_meV_per_atom": 86, "magnetic_order": "antiferromagnetic"}, "notes_on_the_results": {"notes": ["Within 1.5 eV of the Fermi level the density of states, per eV and atom and averaged over about 0.1 eV, is highest (0.84) at −0.95 eV. Within 1.5 eV of the Fermi level it is lowest (0.23) at +1.40 eV.", "The remaining notes are on the crystal's structure and ground state.", "Against the structure on which the magnetic orders were first compared, the lowest one's relaxation strains the crystal by up to 2.1%."]}, "run_times": {"this_property": ["Our DFT code, r²SCAN single point with density of states (12 atoms, 432 k-points, 1,936-point k-mesh for the density of states, spin-polarised): 90 s on 16 vCPUs (AMD EPYC)."]}}